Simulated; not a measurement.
{"formula": "IrCuIn4", "space_group": "I4/mcm", "property": "Mössbauer parameters", "of": {"nucleus": "193Ir"}, "method": {"name": "r²SCAN", "program": "dft", "known_error": "These runs use's own PAW data, which differ from the ground state's."}, "notes": ["Spin–orbit coupling is left out, which can move the gradients at and beside Ir and In. In our tests it moved some heavy elements' by next to nothing, and Bi's in Bi₂Se₃ by over half."], "values": {"sites": {"Ir": {"isomer_shift_mm_per_s": -0.72, "quadrupole_splitting_mm_per_s": 0.25}}}, "structure": {"cell": {"a": 6.595, "c": 11.045}, "sites": [["Ir", "4a", 0, 0, 0.25], ["Cu", "4c", 0, 0, 0], ["In", "16l", 0.1658, 0.6658, 0.1321]], "relaxed_in": "r²SCAN", "starting_structure": "a calculated one from the Alexandria database"}, "ground_state": {"method": "r²SCAN", "program": "dft", "energy_above_hull_meV_per_atom": 59, "magnetic_order": "none"}, "notes_on_the_results": {"notes": ["The parameters are for atoms at rest. Velocities are for the γ ray of 73 keV. The splitting has the sign of eQVzz, for the ground level's tabulated quadrupole moment Q of +751 mb (Stone, IAEA, INDC(NDS)-0833, 2021).", "At Ir, a coarser mesh of k-points changes the quadrupole splitting by 0.07 mm/s.", "So its gradient, in 10²¹ V/m², isn't given as a value: Vzz = +1.62 along c (towards a neighbouring Cu) and η = 0.", "By Löwdin's projections in the DFT code, Ir's d orbitals hold 8.27 electrons, and dxy + dx²−y² − (dxz + dyz)/2 − dz² is +0.06, with z along the axis of Vzz. These counts move charge from anions to cations, so they compare only between sites with like neighbours, and to about 0.03 electron. A positive imbalance makes Vzz more positive, but uneven p orbitals, which aren't counted, often outweigh it.", "The isomer shift is against Ir metal, from the density at the nucleus by a straight line that is fitted to the measured shifts of 7 sites. So few sites make the known error itself unsure, and five of them are complex ions, which we calculated in salts of our own choice."]}, "run_times": {"this_property": ["r²SCAN single point with electric field gradients (12 atoms, 800 k-points): 32 s on 4 vCPUs (Intel Xeon).", "r²SCAN single point with electric field gradients on a coarser k-mesh as a check (12 atoms, 432 k-points): 30 s on 4 vCPUs (Intel Xeon).", "r²SCAN single point (12 atoms, 432 k-points): 53 s on 4 vCPUs (Intel Xeon).", "Together these used 7.7 vCPU-minutes."]}}